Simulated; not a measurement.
{"formula": "TlGa3Cl8", "space_group": "C2/m", "property": "phonon spectrum", "method": {"name": "harmonic phonons by finite displacements in r²SCAN+rVV10", "program": "Our DFT code for the forces and phonopy 4.13 for the dynamical matrices, with our own scripts for the force constants, their interpolation and the sums", "known_error": "In our tests of r²SCAN, 11 of 136 crystals with a measured structure had an imaginary mode, and in 7 crystals whose lowest mode was at 20i to 73i cm⁻¹, VASP's lay within 9 cm⁻¹ of it. Those tests had phonopy's usual interpolation, and not this one, which hasn't been tested against measurement. It's least sure for the softest sound waves, which it can make too stiff or too soft, above all in layers, chains or molecules."}, "notes": ["The force constants are from frozen waves at 6 distinct wavevectors, on a superlattice that is at least 12 Å across.", "The LO–TO splitting is from Born charges and ε∞ found by perturbation theory in our DFT code with r²SCAN.", "The zone's boundary is listed only where a wave doubles the cell.", "A negative frequency is an imaginary one.", "Wavevectors q are in the reciprocal axes of the conventional cell.", "The vibrations are calculated without spin–orbit coupling, which can shift them with such heavy atoms.", "The remaining notes are on the crystal's structure and ground state.", "Without spin–orbit coupling, the gap in r²SCAN+rVV10 of a halide of Tl or Pb is typically about 10% too narrow.", "With spin–orbit coupling a gap in r²SCAN+rVV10 is usually too narrow, so it needn't be nearer the real one than the gap without."], "caution": "Some of these results are doubtful; see the notes after them.", "structure": {"cell": {"a": 9.829, "b": 7.1, "c": 10.033, "beta": 92.61}, "sites": [["Tl", "2a", 0, 0, 0], ["Ga", "2c", 0, 0, 0.5], ["Ga", "4i", 0.4312, 0, 0.7421], ["Cl", "4i", 0.3097, 0, 0.5554], ["Cl", "4i", 0.3251, 0, 0.9283], ["Cl", "8j", 0.0625, 0.2502, 0.7426]], "relaxed_in": "r²SCAN+rVV10", "starting_structure": "a calculated one from the Alexandria database"}, "values": {"has_imaginary_modes": true, "most_imaginary_frequency_cm-1": -37, "most_imaginary_at": "q = (0, 0, 1/2)", "highest_frequency_cm-1": 393, "optical_frequencies_at_gamma_cm-1": [-34, -19, -13, 25, 35, 49, 54, 61, 62, 63, 66, 70, 83, 93, 110, 124, 126, 131, 132, 141, 142, 147, 151, 152, 175, 340, 341, 354, 355, 357, 358, 371, 393], "frequencies_at_zone_boundary_cm-1": {"q = (0, 0, 1/2)": [-37, -30, 17, 20, 24, 25, 35, 44, 45, 54, 57, 61, 64, 69, 77, 83, 103, 110, 124, 128, 128, 131, 141, 142, 149, 149, 174, 176, 340, 341, 355, 355, 356, 357, 393, 393], "q = (1, 0, 0)": [-29, -19, -7, 20, 33, 43, 43, 53, 53, 58, 58, 65, 65, 66, 67, 73, 88, 89, 119, 132, 132, 136, 139, 140, 153, 156, 156, 177, 341, 342, 356, 359, 368, 369, 376, 380], "q = (1, 0, 1/2)": [-23, -18, 22, 28, 34, 37, 43, 50, 54, 57, 59, 62, 65, 68, 69, 69, 82, 98, 120, 124, 134, 135, 138, 140, 152, 153, 171, 171, 341, 342, 357, 358, 367, 370, 378, 379], "q = (1/2, 1/2, 0)": [-19, -6, 18, 18, 21, 30, 35, 51, 52, 56, 62, 63, 66, 71, 82, 84, 91, 97, 121, 122, 123, 143, 143, 146, 148, 152, 159, 166, 338, 341, 351, 358, 363, 378, 379, 384], "q = (1/2, 1/2, 1/2)": [-15, 13, 16, 21, 23, 30, 35, 43, 57, 58, 61, 64, 64, 65, 82, 82, 93, 102, 117, 124, 132, 136, 144, 144, 147, 149, 164, 165, 339, 340, 354, 354, 369, 371, 380, 384]}, "dispersion_cm-1": {"(ζ, 0, 0)": {"ζ = 0": [-34, -19, -13, 0, 0, 0, 25, 41, 49, 61, 62, 62, 63, 66, 76, 83, 93, 110, 124, 130, 131, 132, 141, 142, 151, 152, 156, 175, 341, 341, 354, 357, 358, 370, 380, 393], "ζ = 1/2*": [-27, -19, 14, 22, 25, 30, 40, 43, 49, 56, 61, 63, 66, 67, 68, 74, 89, 101, 123, 129, 132, 134, 140, 141, 153, 154, 156, 176, 339, 343, 355, 358, 362, 373, 378, 385], "ζ = 1": [-29, -19, -7, 20, 33, 43, 43, 53, 53, 58, 58, 65, 65, 66, 67, 73, 88, 89, 119, 132, 132, 136, 139, 140, 153, 156, 156, 177, 341, 342, 356, 359, 368, 369, 376, 380]}, "(0, ζ, 0)": {"ζ = 0": [-30, -18, -13, 0, 0, 0, 25, 35, 49, 54, 61, 63, 65, 70, 83, 93, 93, 110, 124, 126, 131, 132, 141, 147, 151, 152, 152, 175, 340, 341, 355, 357, 358, 371, 384, 393], "ζ = 1/2*": [-15, 11, 22, 23, 33, 34, 42, 44, 49, 55, 56, 63, 67, 72, 82, 83, 89, 96, 121, 124, 124, 138, 141, 147, 147, 158, 158, 165, 339, 340, 353, 359, 363, 376, 381, 383], "ζ = 1": [-29, -19, -7, 20, 33, 43, 43, 53, 53, 58, 58, 65, 65, 66, 67, 73, 88, 89, 119, 132, 132, 136, 139, 140, 153, 156, 156, 177, 341, 342, 356, 359, 368, 369, 376, 380]}, "(0, 0, ζ)": {"ζ = 0": [-34, -19, -13, 0, 0, 0, 26, 48, 49, 61, 62, 63, 63, 66, 77, 83, 101, 110, 124, 126, 131, 132, 141, 142, 147, 152, 174, 175, 340, 341, 354, 355, 357, 358, 393, 393], "ζ = 1/4*": [-35, -28, 11, 12, 20, 22, 26, 43, 51, 58, 58, 63, 64, 67, 77, 83, 102, 110, 125, 125, 131, 131, 141, 142, 147, 151, 174, 176, 340, 341, 354, 356, 356, 358, 393, 393], "ζ = 1/2": [-37, -30, 17, 20, 24, 25, 35, 44, 45, 54, 57, 61, 64, 69, 77, 83, 103, 110, 124, 128, 128, 131, 141, 142, 149, 149, 174, 176, 340, 341, 355, 355, 356, 357, 393, 393]}}, "density_of_states": {"bin_width_cm-1": 20, "percent_of_modes": [4, 10, 11, 12, 7, 2, 11, 11, 5, 0, 0, 0, 0, 0, 0, 0, 3, 9, 7, 4], "percent_imaginary": 4.5}, "mean_frequency_cm-1": null, "zero_point_energy_meV_per_atom": null, "vibrational_entropy_J_per_K_mol_atoms": null, "isochoric_heat_capacity_J_per_K_mol_atoms": null}, "ground_state": {"method": "r²SCAN+rVV10", "program": "our DFT code", "energy_above_hull_meV_per_atom": 44, "magnetic_order": "none"}, "notes_on_the_results": {"notes": ["For the interpolation, each force constant, apart from the dipoles' part, which is summed by Ewald's method, is shared among its pair's periodic images, with weights that fall as the seventh power of their distance, and the shares are then adjusted to meet Born and Huang's conditions of rotational invariance and zero stress. That leaves the modes at the superlattice's own wavevectors as they were calculated.", "There are imaginary modes at 6 of the 6 wavevectors that were calculated. The lowest calculated mode is 37i cm⁻¹ at q = (0, 0, 1/2). It has 77% of its kinetic energy on Cl and 23% on Ga. Cl moves furthest. So the crystal would distort at 0 K, unless zero-point motion prevents it. Heat can make such a structure stable, which harmonic phonons can't show.", "The optical frequencies at Γ are without the shift of the longitudinal modes, which takes none above the highest.", "The sums over the modes don't count as values, since they need every mode to be real. With every imaginary mode, which is 4.5% of all, taken as a real one of the same size, the sums over the zone give a mean frequency of 146 cm⁻¹, a zero-point energy of 27.1 meV per atom, and at 298 K an entropy of 44.9 and a heat capacity of 23.4 J/(K·mol of atoms). The lowest gap in the spectrum runs from 110 to 117 cm⁻¹.", "The dispersion's lines are in the reciprocal axes of the conventional cell, and run from Γ up to the wave that doubles the primitive cell. A point with * is interpolated, which is least sure for the lowest branches, and can make a real mode imaginary, or an imaginary one real. At ζ = 0 the longitudinal modes have their shift for that direction.", "The remaining notes are on the crystal's structure and ground state.", "The crystal's relaxation moved far from the starting structure."]}, "run_times": {"this_property": ["Our DFT code, r²SCAN+rVV10 single point, 27 runs (12 atoms, 32 k-points): 17 to 31 s each on 4 vCPUs (Intel Xeon), summing to 10 min.", "Our DFT code, r²SCAN+rVV10 single point, 74 runs (24 atoms, 16 k-points): 6 to 29 s each on 16 vCPUs, summing to 18 min.", "Our DFT code, r²SCAN DFPT permittivity and Born charges with their ground state (12 atoms, 30 k-points, further k-points of its own for the field's response): 15 s on 16 vCPUs (Intel Xeon).", "phonopy, phonon spectrum and thermal properties from given force constants (12 atoms): 6 s on 4 vCPUs (Intel Xeon).", "phonopy, phonon spectrum and thermal properties from given force constants (12 atoms): 8 s on 1 vCPU (Intel Xeon).", "phonopy, phonon density of states from given force constants (12 atoms): 3 s on 1 vCPU (Intel Xeon).", "phonopy, phonon dispersion from given force constants (12 atoms): 1 s on 1 vCPU (Intel Xeon).", "Together these used 5.6 vCPU-hours."]}}